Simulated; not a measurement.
{"formula": "Fe3O2(BO3)", "space_group": "Pbam", "property": "electric field gradients and quadrupole couplings", "method": {"name": "r²SCAN+U (U = 2.5 eV on Fe)", "program": "dft", "known_error": "In our tests on 74 crystals, none a known magnet or with a U, 83 quadrupole couplings lay typically 10% from the measured ones, but small ones can be far off, and in four salts with nearly degenerate d orbitals Fe's Mössbauer splittings were mostly 1.6 to 3 times too large."}, "notes": ["The gradients are for atoms at rest. Vzz is the tensor's principal value of largest size. A coupling is the size of eQVzz/h, for the isotope's tabulated quadrupole moment Q (Stone, IAEA, INDC(NDS)-0833, 2021). A site's number counts its element's sites in the structure's order.", "The gradients are those of the magnetic state, whose order, uneven filling of the orbitals or slight distortion can give a site a gradient or an asymmetry that the structure's symmetry forbids. Where it makes a site's atoms differ, the largest is given. An NQR line leaves out the hyperfine field of that order, which would split it.", "The remaining notes are on the crystal's structure and ground state.", "In our tests on oxides, the gap in r²SCAN with a U missed measured ones by 0.5 eV on average, and was about as often too wide as too narrow.", "r²SCAN+U can choose the wrong magnetic order, or give one to a crystal that really has none."], "caution": "Some of these results are doubtful; see the notes after them.", "values": {"sites": {"Fe1": {"Vzz_1e21_V_per_m2": 12.9, "asymmetry": 0.5}, "Fe2": {"Vzz_1e21_V_per_m2": 12.6, "asymmetry": 0.05}, "Fe3": {"Vzz_1e21_V_per_m2": -3.87, "asymmetry": 0.45}, "Fe4": {"Vzz_1e21_V_per_m2": 12.6, "asymmetry": 0.08}, "B": {"Vzz_1e21_V_per_m2": 2.64, "asymmetry": 0.03, "Vzz_axis": "along c", "isotope": "11B", "quadrupole_coupling_size_MHz": 2.6, "highest_NQR_line_MHz": 1.3}, "O1": {"Vzz_1e21_V_per_m2": 5.45, "asymmetry": 0.58, "isotope": "17O", "quadrupole_coupling_size_MHz": 3.37, "highest_NQR_line_MHz": 0.956}, "O2": {"Vzz_1e21_V_per_m2": 5.49, "asymmetry": 0.32, "isotope": "17O", "quadrupole_coupling_size_MHz": 3.4, "highest_NQR_line_MHz": 0.999}, "O3": {"Vzz_1e21_V_per_m2": 5.24, "asymmetry": 0.32, "isotope": "17O", "quadrupole_coupling_size_MHz": 3.25, "highest_NQR_line_MHz": 0.955}, "O4": {"Vzz_1e21_V_per_m2": 3.28, "asymmetry": 0.9, "isotope": "17O", "quadrupole_coupling_size_MHz": 2.03, "highest_NQR_line_MHz": 0.546}, "O5": {"Vzz_1e21_V_per_m2": 0.88, "asymmetry": 0.99, "isotope": "17O", "quadrupole_coupling_size_MHz": 0.544, "highest_NQR_line_MHz": 0.144}}}, "structure": {"cell": {"a": 9.513, "b": 12.316, "c": 3.08}, "sites": [["Fe", "2a", 0, 0, 0], ["Fe", "2d", 0, 0.5, 0.5], ["Fe", "4g", 0.2444, 0.387, 0], ["Fe", "4h", -0.0018, 0.2261, 0.5], ["B", "4g", 0.2349, 0.638, 0], ["O", "4g", 0.1209, 0.1383, 0], ["O", "4g", 0.1598, 0.542, 0], ["O", "4g", 0.1628, 0.7352, 0], ["O", "4h", 0.1174, 0.918, 0.5], ["O", "4h", 0.1105, 0.3595, 0.5]], "relaxed_in": "r²SCAN+U (U = 2.5 eV on Fe)", "starting_structure": "a measured one from the Crystallography Open Database"}, "ground_state": {"method": "r²SCAN+U", "program": "dft", "energy_above_hull_meV_per_atom": 0, "magnetic_order": "antiferromagnetic"}, "notes_on_the_results": {"notes": ["Among the atoms of B, Vzz lies along 2 different directions.", "By Löwdin's projections, B's p orbital along the axis of Vzz holds 0.54 electrons, and the two across it 0.64 each on average. These counts move charge from anions to cations, so they compare only between sites with like neighbours, and to about 0.03 electron. In our tests an imbalance of under 0.2 electron followed the gradient poorly.", "Where the asymmetry is near 1, Vzz's sign and axis say little.", "The remaining notes are on the crystal's structure and ground state.", "The lowest calculated mixture of competing phases rests on the fitted energy of Fe, with which that metal's compounds are usually off by 0.1 eV for each of its atoms, and seldom by over 0.3. Alloys and other metal-rich compounds of Fe are left out in r²SCAN+U, and one of them might lower the mixture.", "In its magnetic order, a distortion shifts atoms by up to 0.03 Å, which is averaged out in the structure that is given.", "The electrons with a U may settle in several states, and this is the lowest that a search found in this cell."]}, "run_times": {"this_property": ["r²SCAN+U single point with electric field gradients (72 atoms, 48 k-points, spin-polarised): 6.8 min on 16 vCPUs (AMD EPYC).", "r²SCAN+U single point (72 atoms, 48 k-points, spin-polarised): 7.6 min on 16 vCPUs (AMD EPYC).", "Together these used 3.8 vCPU-hours."]}}